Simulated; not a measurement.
{"formula": "Sr2ZnPdO5", "space_group": "Cmc2_1", "property": "point defect", "of": {"defect": "interstitial H"}, "method": {"name": "HSE06 supercell at one k-point, with the atoms held where r²SCAN left them after a search in PBEsol, and corrected for its size", "program": "VASP 6.6.1, with our DFT code for the band gap and the permittivities, and pydefect 0.10.1 for the correction"}, "notes": ["Charges from +1 to −1 were calculated, in a supercell of 90 atoms whose images lie 10.3 Å apart. There, at one mean-value k-point, away from Γ, VASP relaxed twelve defect structures with PBEsol, and then, with r²SCAN, the best at each charge that the defect held. A relaxation stops, often at its first step in the second functional, once it is predicted to gain under 4 meV more in the first or 8 meV in the second, and that gain is counted. One that runs out of steps may have up to 50 meV left. The size correction (after Kumagai and Oba) uses a static permittivity of 12.5 to 17.6 by axis.", "Only its likeliest places were calculated, so a lower one may have been missed. Only the nearest neighbours are listed, so longer bonds may be left out.", "The remaining notes are on the crystal's structure and ground state.", "The gap of an oxide of Zn, Cd, In or tetravalent Sn in r²SCAN is often half the real one."], "caution": "Some of these results are doubtful; see the notes after them.", "values": {"host_band_gap_eV": 1.92, "stable_charges": [1, 0, -1], "transition_levels": [{"charges": "+1/0", "above_valence_band_eV": 1.2, "below_conduction_band_eV": 0.72}, {"charges": "0/-1", "above_valence_band_eV": 1.23, "below_conduction_band_eV": 0.69}]}, "structure": {"cell": {"a": 3.28, "b": 14.184, "c": 10.296}, "sites": [["Sr", "4a", 0, 0.0998, 0], ["Sr", "4a", 0, 0.1297, 0.3717], ["Zn", "4a", 0, 0.4496, 0.2193], ["Pd", "4a", 0, 0.2174, 0.6521], ["O", "4a", 0, 0.0723, 0.6232], ["O", "4a", 0, 0.2745, 0.0289], ["O", "4a", 0, 0.2989, 0.2735], ["O", "4a", 0, 0.358, 0.678], ["O", "4a", 0, 0.4989, 0.3881]], "relaxed_in": "r²SCAN", "starting_structure": "a calculated one from the Alexandria database"}, "ground_state": {"method": "r²SCAN", "program": "our DFT code", "energy_above_hull_meV_per_atom": 63, "magnetic_order": "none"}, "notes_on_the_results": {"notes": ["VASP then ran HSE06 on four of the defect's structures and on the perfect cell, with the atoms held. Those are the states that were stable in r²SCAN or might become so, and the hybrid hasn't tested any other charge. The valence-band top is the perfect cell's highest level, moved by r²SCAN's step from its k-point to the true top, and the gap of 1.9 eV is HSE06's by our DFT code.", "As the Fermi level rises through the gap, the defect's charge goes from +1 to 0, then −1. (+1/0) lies 1.20 eV above the valence-band top and 0.72 eV below the conduction-band bottom. (0/−1) lies 1.23 eV above the valence-band top and 0.69 eV below the conduction-band bottom.", "Counting from the valence-band top, the study from r²SCAN's energies, in the same gap, has (+1/0) at 1.36 eV; (0/−1) unsettled at 1.68 eV. That study's energy at a charge of 0 isn't plain r²SCAN's, whose self-interaction tends to spread a carrier. The trapped electron's energy is taken from its orbital, as calculated in the same structure without that carrier. Not all of that study's levels are settled.", "At a charge of +1, it has 1 O at 1.02 Å. At a charge of 0, with one unpaired electron and 86% of the atoms' spin on one Pd and one O, it has 1 O at 1.02 Å. At a charge of −1, it has 1 O at 1.01 Å, and 2 O atoms have moved 0.6 to 0.8 Å off their sites.", "With self-interaction taken out, the study in r²SCAN traps an electron 0.56 eV from the conduction-band bottom, at a charge of 0. Methods can differ by half an eV or more on such a carrier, even on one structure.", "The charge 0 is stable by only 0.02 eV, which is within this method's error, so it may not be stable at all. In the study in r²SCAN, the last electron at a charge of −1 is bound hardly more deeply, if at all, than one that traps itself in the perfect crystal, which gains perhaps 0.32 eV with its self-interaction avoided. So it may belong or pass to the host, and that charge may not be stable."], "on_the_method": {"known_error": "This sort of defect wasn't checked systematically, but donors' levels deeper than 0.1 eV were 0.3 eV from measured ones on average, and anion vacancies' 0.5 eV."}}, "run_times": {"this_property": ["Our DFT code, r²SCAN single point (18 atoms, 81 k-points): 49 s on 4 vCPUs (Intel Xeon).", "Our DFT code, HSE06 single point with band energies (18 atoms, 80 k-points, bands at 4 k-points): 2.2 min on 16 vCPUs (AMD EPYC).", "Our DFT code, r²SCAN single point with band energies (18 atoms, 80 k-points, bands at 4 k-points): 23 s on 4 vCPUs (Intel Xeon).", "Our DFT code, r²SCAN DFPT Γ-point phonons, permittivity and Born charges with their ground state (18 atoms, 120 k-points, further k-points of its own for the field's response): 76 s on 16 vCPUs (AMD EPYC).", "pydefect, finite-size charge corrections, 21 runs: 2 to 4 s each on 4 vCPUs (AMD EPYC), summing to 51 s.", "Its runs, timed or not, include those on the perfect crystal, and the semilocal search for the defect's structures."]}}